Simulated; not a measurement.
{"property": "core-level binding energies and their shifts (XPS)", "surface": "bare Ru(0001)", "species": "What this step leaves on the surface.", "step": "Dissociative adsorption, on bare Ru(0001): SiMe₃(NMe₂) dissociates at its bond to NMe₂", "equation": "SiMe₃(NMe₂) → SiMe₃* + NMe₂*", "notation": "A star marks what is bound to the surface. Me is methyl and NMe₂ is dimethylamido.", "molecules": ["SiMe₃(NMe₂), (dimethylamino)trimethylsilane (DMATMS)"], "structure_from": "r²SCAN+rVV10 in our DFT code relaxed it, after a search with a learned potential. In that functional the step's energy is -2.16 eV, where a negative one is downhill. That doesn't show that the step occurs, and the product may have lower forms.", "series": ["Core levels after a step on several surfaces: SiMe₃(NMe₂) dissociates at its bond to NMe₂, changing the surface", "Core levels after a step on bare Ru(0001): SiMe₃L dissociates at its bond to L, changing the ligand L"], "slab": "The slab was cut from the bulk crystal, with 4 atomic layers. The lowest 2 are held at the bulk's places. Here its cell has 64 Ru, Si, 5 C, 15 H and N in all, on 1.01 nm², which makes 0.99 of the added species per nm².", "definition": "A binding energy is the energy that takes one electron out of that atom's core shell, with the other electrons relaxed and the nuclei held, as in the main line of an X-ray photoelectron spectrum (XPS). It counts from the Fermi level. For a shift from a gas, the clean face's work function is added. A shift is this line less the other, so that a positive one is a higher binding energy. Its initial-state part is the change in the depth of the shell's Kohn–Sham level without a hole, and its final-state part is the rest, which is negative where the hole is better screened. Satellites, multiplets and vibrations are left out.", "method": "Plane-wave PAW DFT in VASP 6.6.1, in r²SCAN, RPBE and PBEsol, all on that one structure, with a cutoff of 450 eV, real-space projectors, Gaussian smearing of 0.15 eV, a shifted 3×3 mesh, and the Coulomb kernel cut off across the vacuum. The PAW files are Ru, Si_GW, C, H and N_GW. Each energy is the difference of two self-consistent total energies, with and without the hole (ΔSCF). The hole is spherical and has no spin, and the rest of the core is frozen. The runs have no spin. The electron goes to the Fermi level. Our own classical correction, for a charge and its mirror image with the calculated dipole, takes out the repulsion of the hole's periodic images. Charges are Bader's, from critic2, and count the hole's own. They're only a rough guide to a shift, since a hole makes its atom's basin swell, and the border between two atoms of one element moves easily. So a species' gain of Bader electrons overstates what the hole draws from the slab, most of all where its atom is bonded to the surface. A bond here is a distance within about 0.4 Å of the sum of two covalent radii. For H that is 0.3 Å, so a line's fragment may be named without an H that bridges to the surface.", "scale": "The calculation gives only differences, so each functional is made to match one measured line of each element, which no shift depends on: Si 2p3/2 at 107.1 eV in SiH4 gas (our estimate from the 107.3 eV that Ozaki et al., 2016 give for Si 2p, which we take for the doublet's centre); N 1s at 405.52 eV in NH3 gas (as given by Jana and Herbert, 2023); C 1s at 290.84 eV in CH4 gas (as given by Wang and Chong, 2025); Ru 3d5/2 at 280 eV from the Fermi level in ruthenium (as given by the X-Ray Data Booklet).", "known_errors": "Our lab check was on faces of metals, clean and with atoms or small molecules. r²SCAN missed 19 measured shifts of the substrate's own top atoms by 0.07 eV on average, or 20% of their mean size (RPBE by 0.06 eV and PBEsol by 0.06 eV), and by 0.1 at most, and had the right sign in 15 of the 15 of 0.2 eV or more. It missed 34 binding energies by 0.20 eV on average, or 0.05% (RPBE by 0.26 eV and PBEsol by 0.27 eV), and by 0.7 at most. In a change of those from one species or surface to another it missed by 0.29 eV, or 23% of the changes' mean size. That met our own marks. It had no case like this one, with such a species on this sort of substrate, so these values' errors may be larger. On the molecules by which we chose the PAW files, r²SCAN's shifts differed on average from those of all-electron PySCF, whose whole core relaxes, by 0.18 eV for Si (7%; 6 molecules; 0.11 eV in the final-state part alone), 0.04 eV for N (1%; 8 molecules; 0.02 eV in the final-state part alone), 0.05 eV for C (1%; 10 molecules; 0.03 eV in the final-state part alone) and 0.34 eV for Ru (5%; 3 molecules; 0.07 eV in the final-state part alone). In tests on Al, Cu or Ru, a line moved by 0.02 eV on average and 0.07 at most with the holes twice as far apart, at the same coverage (6 holes, in PBEsol); by 0.01 eV on average and 0.02 at most with a finer k-mesh (6 holes, in PBEsol); by 0.04 eV on average and 0.14 at most with a cutoff of 600 eV and exact projectors (6 holes, in r²SCAN). At the top of a tall species the holes' distance moved one by 0.11 eV. No thicker slab of a metal was tested. No shift of a surface species from a free molecule was checked against measurements, and such a one also has the error of the face's vacuum level. The lines are for this coverage, and include the field of the species in the other cells. In three PBEsol tests outside metals, a quarter of the coverage moved a line by 0.14 to 0.37 eV, or 14 to 27% of the species' change to the vacuum level. A line also depends on its structure: bonds 0.02 Å shorter moved one molecule's Hf 4f by 0.22 eV.", "substrate": {"about": "Its own lines are of a hole in a supercell of 96 atoms of the bulk crystal, at the slab's calculated lattice. The scales' crystals have lattices of their own, so even a pure metal's line can differ a little from the one that sets its scale.", "binding_energy_eV": {"Ru 3d5/2": {"r²SCAN": 279.99, "RPBE": 280.0, "PBEsol": 279.99}}, "clean_face's_work_function_eV": {"r²SCAN": 5.05, "RPBE": 4.87, "PBEsol": 5.17}, "work_function_with_the_species_in_r²SCAN_eV": 3.78}, "lines": [{"line": "Si 2p3/2", "atom": "Si1", "which_is": "Si in C3H9Si, bonded to 3 C, and to 3 Ru of the surface", "atoms_like_it_with_itself": 1, "bond_lengths_ang": {"C": [1.89, 1.93, 1.93], "surface Ru": [2.43, 2.66, 2.66]}, "height_over_the_clean_face's_outermost_heavy_atom_ang": 2.1, "binding_energy_eV": {"r²SCAN": 99.74, "RPBE": 99.76, "PBEsol": 99.8}, "shifts": [{"from": "free SiMe3(NMe2)'s Si bonded to N and 3 C", "eV": {"r²SCAN": -1.07, "RPBE": -1.16, "PBEsol": -0.89}, "initial-state_part_in_r²SCAN_eV": 1.7, "final-state_part_in_r²SCAN_eV": -2.77}], "in_r²SCAN": {"bader_charge_without_and_with_the_hole_e": [2.09, 1.15], "species'_gain_of_bader_electrons_with_the_hole": 1.05, "correction_for_the_hole's_images_already_included_eV": -0.01}}, {"line": "N 1s", "atom": "N2", "which_is": "N in C2H6N, bonded to 2 C, and to 2 Ru of the surface", "atoms_like_it_with_itself": 1, "bond_lengths_ang": {"C": [1.46, 1.46], "surface Ru": [2.15, 2.15]}, "height_over_the_clean_face's_outermost_heavy_atom_ang": 1.8, "binding_energy_eV": {"r²SCAN": 398.43, "RPBE": 398.51, "PBEsol": 398.68}, "shifts": [{"from": "free SiMe3(NMe2)'s N bonded to 2 C and Si", "eV": {"r²SCAN": -0.25, "RPBE": -0.32, "PBEsol": -0.03}, "initial-state_part_in_r²SCAN_eV": 2.99, "final-state_part_in_r²SCAN_eV": -3.24}], "in_r²SCAN": {"bader_charge_without_and_with_the_hole_e": [-1.09, -1.14], "species'_gain_of_bader_electrons_with_the_hole": 0.7, "correction_for_the_hole's_images_already_included_eV": -0.01}}, {"line": "C 1s", "atom": "C3", "which_is": "C in C3H9Si, bonded to 3 H and Si, and to Ru of the surface", "atoms_like_it_with_itself": 2, "bond_lengths_ang": {"H": [1.09, 1.09, 1.13], "Si": [1.93], "surface Ru": [2.51]}, "height_over_the_clean_face's_outermost_heavy_atom_ang": 2.6, "binding_energy_eV": {"r²SCAN": 283.78, "RPBE": 283.8, "PBEsol": 283.81}, "shifts": [{"from": "free SiMe3(NMe2)'s C bonded to 3 H and Si", "eV": {"r²SCAN": -0.85, "RPBE": -0.99, "PBEsol": -0.75}, "initial-state_part_in_r²SCAN_eV": 1.98, "final-state_part_in_r²SCAN_eV": -2.83}], "in_r²SCAN": {"bader_charge_without_and_with_the_hole_e": [-0.79, -1.39], "species'_gain_of_bader_electrons_with_the_hole": 0.64, "correction_for_the_hole's_images_already_included_eV": -0.02}}, {"line": "C 1s", "atom": "C4", "which_is": "C in C2H6N, bonded to 3 H and N", "atoms_like_it_with_itself": 2, "bond_lengths_ang": {"H": [1.1, 1.1, 1.11], "N": [1.46]}, "height_over_the_clean_face's_outermost_heavy_atom_ang": 2.6, "binding_energy_eV": {"r²SCAN": 285.27, "RPBE": 285.24, "PBEsol": 285.21}, "shifts": [{"from": "free SiMe3(NMe2)'s C bonded to 3 H and N", "eV": {"r²SCAN": -0.84, "RPBE": -0.97, "PBEsol": -0.76}, "initial-state_part_in_r²SCAN_eV": 1.89, "final-state_part_in_r²SCAN_eV": -2.73}], "in_r²SCAN": {"bader_charge_without_and_with_the_hole_e": [0.37, -0.76], "species'_gain_of_bader_electrons_with_the_hole": 0.59, "correction_for_the_hole's_images_already_included_eV": -0.02}}, {"line": "C 1s", "atom": "C5", "which_is": "C in C3H9Si, bonded to 3 H and Si", "atoms_like_it_with_itself": 1, "bond_lengths_ang": {"H": [1.09, 1.09, 1.1], "Si": [1.89]}, "height_over_the_clean_face's_outermost_heavy_atom_ang": 3.4, "binding_energy_eV": {"r²SCAN": 283.69, "RPBE": 283.75, "PBEsol": 283.71}, "shifts": [{"from": "free SiMe3(NMe2)'s C bonded to 3 H and Si", "eV": {"r²SCAN": -0.94, "RPBE": -1.04, "PBEsol": -0.85}, "initial-state_part_in_r²SCAN_eV": 1.28, "final-state_part_in_r²SCAN_eV": -2.22}], "in_r²SCAN": {"bader_charge_without_and_with_the_hole_e": [-0.66, -1.37], "species'_gain_of_bader_electrons_with_the_hole": 0.62, "correction_for_the_hole's_images_already_included_eV": -0.08}}, {"line": "Ru 3d5/2", "atom": "Ru6", "which_is": "surface Ru bonded to H and 9 Ru, and to C and Si of the species", "atoms_like_it_with_itself": 2, "bond_lengths_ang": {"H": [2.05], "Ru": "2.63 to 2.75", "species C": [2.51], "species Si": [2.66]}, "height_over_the_clean_face's_outermost_heavy_atom_ang": 0.1, "binding_energy_eV": {"r²SCAN": 279.74, "RPBE": 279.75, "PBEsol": 279.77}, "shifts": [{"from": "the substrate's own line", "eV": {"r²SCAN": -0.26, "RPBE": -0.25, "PBEsol": -0.22}, "initial-state_part_in_r²SCAN_eV": -0.21, "final-state_part_in_r²SCAN_eV": -0.05}], "in_r²SCAN": {"bader_charge_without_and_with_the_hole_e": [0.01, -0.25], "correction_for_the_hole's_images_already_included_eV": 0.0}}, {"line": "Ru 3d5/2", "atom": "Ru7", "which_is": "surface Ru bonded to 9 Ru, and to N of the species", "atoms_like_it_with_itself": 2, "bond_lengths_ang": {"Ru": "2.56 to 2.77", "species N": [2.15]}, "height_over_the_clean_face's_outermost_heavy_atom_ang": 0.0, "binding_energy_eV": {"r²SCAN": 279.79, "RPBE": 279.8, "PBEsol": 279.82}, "shifts": [{"from": "the substrate's own line", "eV": {"r²SCAN": -0.21, "RPBE": -0.2, "PBEsol": -0.18}, "initial-state_part_in_r²SCAN_eV": -0.17, "final-state_part_in_r²SCAN_eV": -0.04}], "in_r²SCAN": {"bader_charge_without_and_with_the_hole_e": [0.14, -0.16], "correction_for_the_hole's_images_already_included_eV": 0.0}}, {"line": "Ru 3d5/2", "atom": "Ru8", "which_is": "surface Ru bonded to 9 Ru, and to Si of the species", "atoms_like_it_with_itself": 1, "bond_lengths_ang": {"Ru": "2.59 to 2.75", "species Si": [2.43]}, "height_over_the_clean_face's_outermost_heavy_atom_ang": 0.0, "binding_energy_eV": {"r²SCAN": 279.57, "RPBE": 279.58, "PBEsol": 279.58}, "shifts": [{"from": "the substrate's own line", "eV": {"r²SCAN": -0.43, "RPBE": -0.41, "PBEsol": -0.41}, "initial-state_part_in_r²SCAN_eV": -0.41, "final-state_part_in_r²SCAN_eV": -0.02}], "in_r²SCAN": {"bader_charge_without_and_with_the_hole_e": [-0.25, -0.52], "correction_for_the_hole's_images_already_included_eV": 0.0}}], "agreement_of_the_functionals": {"shifts_whose_sign_they_agree_on": 7, "shifts_whose_sign_they_disagree_on": 0, "other_shifts_within_0.1_eV_of_zero_in_one_or_more": 1, "their_mean_span": "0.16 eV, or 27% of the shifts' mean size"}, "clean_face's_top_atoms'_binding_energies_in_r²SCAN_eV": ["Ru bonded to 9 Ru, 0.0 Å deep: 279.65", "Ru bonded to 12 Ru, 2.0 Å deep: 280.16"], "structure": {"about": "In Å, with z along the outward normal. The atoms with lines are numbered, and the rest of the species and the slab's nearest atoms follow.", "cell_ang": [[10.788, 0.0, 0.0], [-5.394, 9.343, 0.0], [0.0, 0.0, 21.0]], "atoms": ["Si1 0.00 0.00 0.00", "N2 1.76 5.22 -0.33", "C3 -0.15 1.86 0.50", "C4 0.74 5.81 0.54", "C5 1.14 -0.67 1.36", "Ru6 -0.25 1.73 -2.00", "Ru7 2.42 6.32 -2.05", "Ru8 1.13 -0.65 -2.05", "C -1.69 -0.78 0.50", "H -2.52 -1.07 -0.21", "H -1.46 -1.71 1.01", "H -2.18 -0.08 1.18", "H 1.24 -1.75 1.28", "H 0.72 -0.42 2.34", "H 2.13 -0.23 1.28", "H 0.78 2.12 1.00", "H -0.99 1.94 1.19", "H -0.32 2.72 -0.21", "C 2.78 4.63 0.55", "H 3.61 4.15 0.00", "H 2.34 3.85 1.18", "H 3.23 5.40 1.19", "H 0.28 5.04 1.18", "H -0.09 6.29 -0.02", "H 1.17 6.59 1.18", "Ru -1.62 -0.64 -2.00", "Ru -0.29 6.40 -2.11", "Ru 3.82 4.03 -2.10", "Ru 1.13 4.10 -2.05", "Ru 2.44 4.83 -4.15", "Ru -0.25 0.15 -4.10", "Ru 2.45 0.16 -4.16", "Ru 1.10 -2.19 -4.16", "Ru 1.11 7.17 -4.15", "Ru 1.10 2.48 -4.13", "Ru -1.60 2.48 -4.13", "Ru 3.80 7.16 -4.13", "Ru 3.78 -0.61 -2.09", "Ru 2.42 -2.96 -2.09", "Ru 1.07 8.74 -2.10", "Ru -1.64 4.06 -2.10", "Ru 2.48 1.69 -2.10", "Ru -0.22 -2.98 -2.10", "Ru -2.99 1.73 -2.09", "Ru -0.24 11.03 -2.09", "Ru -4.27 4.05 -2.09"]}, "run_times": ["the ground state of a slab in VASP, in PBEsol and then RPBE and then r²SCAN (86 atoms): 2,607 s on 16 vCPUs (Intel Xeon).", "a core hole of a slab in VASP, in PBEsol and then RPBE and then r²SCAN, 8 runs (86 atoms): 1,211 to 2,175 s each on 16 vCPUs (AMD EPYC, Intel Xeon)."]}